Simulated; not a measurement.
{"formula": "Fe6CoAl", "space_group": "Cmmm", "property": "electric field gradients and quadrupole couplings", "method": {"name": "r²SCAN", "program": "dft", "known_error": "In our tests on 74 crystals, none a known magnet or with a U, 83 quadrupole couplings lay typically 10% from the measured ones, but small ones can be far off, and in four salts with nearly degenerate d orbitals Fe's Mössbauer splittings were mostly 1.6 to 3 times too large."}, "notes": ["The gradients are for atoms at rest. Vzz is the tensor's principal value of largest size. A coupling is the size of eQVzz/h, for the isotope's tabulated quadrupole moment Q (Stone, IAEA, INDC(NDS)-0833, 2021). A site's number counts its element's sites in the structure's order.", "The gradients are those of the magnetic state, whose order, uneven filling of the orbitals or slight distortion can give a site a gradient or an asymmetry that the structure's symmetry forbids. Where it makes a site's atoms differ, the largest is given. An NQR line leaves out the hyperfine field of that order, which would split it.", "The remaining notes are on the crystal's structure and ground state.", "r²SCAN puts the magnetic metals Cr, Fe and Co too low in energy beside many of their compounds, so one that has been made can seem unstable, most of all where that element is among its competing phases.", "r²SCAN can give a metal moments that are too large, or that the real one lacks, and can choose the wrong order."], "caution": "Some of these results are doubtful; see the notes after them.", "structure": {"cell": {"a": 5.843, "b": 11.416, "c": 11.4}, "sites": [["Fe", "2a", 0, 0, 0], ["Fe", "2b", 0.5, 0, 0], ["Fe", "2c", 0.5, 0, 0.5], ["Fe", "2d", 0, 0, 0.5], ["Fe", "8n", 0, 0.2554, 0.2518], ["Fe", "16r", 0.2393, 0.122, 0.3715], ["Fe", "16r", 0.2431, 0.1279, 0.1218], ["Co", "4i", 0, 0.252, 0], ["Co", "4k", 0, 0, 0.2462], ["Al", "4j", 0, 0.2576, 0.5], ["Al", "4l", 0, 0.5, 0.2441]], "relaxed_in": "r²SCAN", "starting_structure": "a calculated one from the Alexandria database"}, "values": {"sites": {"Fe1": {"Vzz_1e21_V_per_m2": 1.07, "asymmetry": 0.35}, "Fe2": {"Vzz_1e21_V_per_m2": 1.98, "asymmetry": 0.3}, "Fe3": {"Vzz_1e21_V_per_m2": -3.05, "asymmetry": 0.87}, "Fe4": {"Vzz_1e21_V_per_m2": 3.24, "asymmetry": 0.59}, "Fe5": {"Vzz_1e21_V_per_m2": -1.94, "asymmetry": 0.18}, "Fe6": {"Vzz_1e21_V_per_m2": 5.02, "asymmetry": 0.83}, "Fe7": {"Vzz_1e21_V_per_m2": 2.96, "asymmetry": 0.91}, "Co1": {"Vzz_1e21_V_per_m2": 2.4, "asymmetry": 0.02, "isotope": "59Co", "quadrupole_coupling_size_MHz": 24.3, "highest_NQR_line_MHz": 5.22}, "Co2": {"Vzz_1e21_V_per_m2": 3.99, "asymmetry": 0.27, "isotope": "59Co", "quadrupole_coupling_size_MHz": 40.5, "highest_NQR_line_MHz": 8.62}, "Al1": {"Vzz_1e21_V_per_m2": 0.98, "asymmetry": 0.03, "Vzz_axis": "along a", "isotope": "27Al", "quadrupole_coupling_size_MHz": 3.47, "highest_NQR_line_MHz": 1.04}, "Al2": {"Vzz_1e21_V_per_m2": 0.59, "asymmetry": 0.58, "Vzz_axis": "along a", "isotope": "27Al", "quadrupole_coupling_size_MHz": 2.08, "highest_NQR_line_MHz": 0.589}}}, "ground_state": {"method": "r²SCAN", "program": "dft", "energy_above_hull_meV_per_atom": 26, "magnetic_order": "ferromagnetic"}, "notes_on_the_results": {"notes": ["By Löwdin's projections, Al1's p orbital along the axis of Vzz holds 0.83 electrons, and the two across it 1.01 each on average; Al2's p orbital along the axis of Vzz holds 0.97 electrons, and the two across it 1.00 each on average. These counts move charge from anions to cations, so they compare only between sites with like neighbours, and to about 0.03 electron. In our tests an imbalance of under 0.2 electron followed the gradient poorly.", "At Fe1, Fe2, Fe3, Fe4, Fe5, Fe6, Fe7, Co1 and Co2, a coarser mesh of k-points may change the gradient by up to a quarter, or by 0.04 × 10²¹ V/m² where it is small.", "Where the asymmetry is near 1, Vzz's sign and axis say little."]}, "run_times": {"this_property": ["r²SCAN single point with electric field gradients, 2 runs (32 atoms, spin-polarised): 3.4 min (144 k-points) and 7.4 min (320 k-points) on 16 vCPUs (Intel Xeon).", "r²SCAN single point (32 atoms, 288 k-points, spin-polarised): 7.1 min on 16 vCPUs (Intel Xeon).", "Together these used 4.8 vCPU-hours."]}}